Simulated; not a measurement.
{"formula": "Ti5Mn4Ga", "space_group": "P4/mmm", "property": "relaxed structure and formation energy", "method": {"name": "r²SCAN", "program": "dft", "known_error": "On magnetic metals in our tests, it missed measured formation enthalpies by 0.08 eV per atom and volumes by 2% on average. Its competing phases and elements may have used any of our builds. Put on one zero, their energies agreed within 0.13 meV per atom in nine of ten, but about one magnetic run in fifty ended in another state."}, "notes": ["A learned potential took the relaxation's first steps, and DFT finished it. No distortion of lower symmetry was looked for, except any that an order of spins or orbitals brings, so the crystal may be unstable against one.", "In our tests the cohesive energies of 22 transition metals missed by 0.4 eV per atom on average, and a compound carries its elements' errors in proportion.", "The states at the Fermi level are averaged over about 0.1 eV.", "A label such as Ti1 counts that element's sites, in the structure's order.", "The formation energy is relative to ω-Ti (lower in r²SCAN than its usual form), antiferromagnetic δ-Mn (lower in r²SCAN than its usual form) and α-Ga.", "Our list of phases has no other structure of this formula, so none was compared.", "r²SCAN can give a metal moments that are too large, or that the real one lacks, and can choose the wrong order."], "caution": "Some of these results are doubtful; see the notes after them.", "structure": {"cell": {"a": 3.04, "c": 15.146}, "sites": [["Ti", "1a", 0, 0, 0], ["Ti", "2g", 0, 0, 0.2037], ["Ti", "2g", 0, 0, 0.3896], ["Mn", "2h", 0.5, 0.5, 0.0989], ["Mn", "2h", 0.5, 0.5, 0.3011], ["Ga", "1d", 0.5, 0.5, 0.5]], "relaxed_in": "r²SCAN", "before_relaxation": {"source": "a calculated one from the Alexandria database", "space_group": "P4/mmm", "cell": {"a": 3.024, "c": 15.097}, "sites": [["Ti", "1a", 0, 0, 0], ["Ti", "2g", 0, 0, 0.1965], ["Ti", "2g", 0, 0, 0.3857], ["Mn", "2h", 0.5, 0.5, 0.0979], ["Mn", "2h", 0.5, 0.5, 0.298], ["Ga", "1d", 0.5, 0.5, 0.5]]}}, "values": {"formation_energy_eV_per_atom": -0.22, "energy_above_hull_meV_per_atom": 9, "cohesive_energy_eV_per_atom": 4.14, "band_gap_eV": 0.0, "states_at_fermi_level_per_eV_per_atom": 0.66, "unenhanced_sommerfeld_coefficient_mJ_per_K2_per_mol_of_atoms": 1.57, "density_g_per_cm3": 6.27, "volume_Å3_per_atom": 13.99, "magnetic_order": "ferrimagnetic", "kind_of_order_is_decided_in_this_method": false, "net_moment_μB_per_formula_unit": 2.31, "dimensions_of_bonding": 3, "is_polar": false, "nearest_neighbours_Å": {"Ti–Mn": 2.53, "Ti–Ga": 2.72}, "neighbours": {"Ti1": "8 Mn at 2.62 Å and 6 Ti (4 at 3.04 and 2 at 3.09 Å)", "Ti2": "8 Mn (4 at 2.61 and 4 at 2.67 Å) and 6 Ti (1 at 2.81, 4 at 3.04 and 1 at 3.09 Å)", "Ti3": "4 Mn at 2.53 Å, 4 Ga at 2.72 Å and 6 Ti (1 at 2.81, 4 at 3.04 and 1 at 3.35 Å)", "Mn1": "8 Ti (4 at 2.62 and 4 at 2.67 Å) and 6 Mn (1 at 2.99, 4 at 3.04 and 1 at 3.06 Å)", "Mn2": "8 Ti (4 at 2.53 and 4 at 2.61 Å), 1 Ga at 3.01 Å and 5 Mn (4 at 3.04 and 1 at 3.06 Å)", "Ga": "8 Ti at 2.72 Å, 2 Mn at 3.01 Å and 4 Ga at 3.04 Å"}, "lowest_mixture_of_other_formulas": [{"formula": "TiMn", "space_group": "Pm-3m", "share_of_atoms": 0.6, "formation_energy_eV_per_atom": -0.124, "structure_is_by_analogy": true}, {"formula": "Ti2MnGa", "space_group": "F-43m", "share_of_atoms": 0.4, "formation_energy_eV_per_atom": -0.387, "structure_is_from": "the Materials Project"}], "energy_above_that_mixture_meV_per_atom": 9}, "notes_on_the_results": {"notes": ["The hull is built from a list of measured and predicted phases of these elements, in the same method. Most of those were relaxed by a learned potential and then loosely by DFT, which in a few left the potential's cell as it was. Where a further search of such a phase's structure and magnetic order ended lower and lowers the hull, that result counts.", "The relaxed crystal is itself among the listed phases, one from Alexandria.", "The magnetic order is undecided, since the lowest states are too close to rank with confidence."]}, "run_times": {"relaxation_and_ground_state": ["The learned potential PET-OMat, first guess at the structure, which DFT may not use (10 atoms): 11 s on 4 vCPUs (AMD EPYC).", "r²SCAN single point, 2 runs (10 atoms, spin-polarised): 27 s (64 k-points) and 71 s (288 k-points, light settings) on 4 vCPUs (AMD EPYC).", "r²SCAN single point, 7 runs (20 atoms, spin-polarised, light settings): from 89 s to 6.5 min (both of those: 200 k-points) on 16 vCPUs (AMD EPYC), summing to 18 min.", "r²SCAN relaxation, 3 runs (spin-polarised): from 20 s (10 atoms, 288 k-points, 8 steps) to 67 s (20 atoms, 140 k-points, 8 steps) on 16 vCPUs (AMD EPYC), summing to 1.9 min.", "r²SCAN relaxation (10 atoms, 288 k-points, 7 steps): 24 s on 4 vCPUs (AMD EPYC).", "r²SCAN single point, 17 runs (10 atoms, light settings): from 11 s (324 k-points) to 44 s (324 k-points, spin-polarised) on 4 vCPUs (AMD EPYC), summing to 8.0 min.", "r²SCAN single point, 18 runs (spin-polarised): from 13 s (20 atoms, 162 k-points, light settings) to 50 s (20 atoms, 200 k-points, light settings) on 16 vCPUs (AMD EPYC), summing to 8.6 min.", "r²SCAN single point with band energies (10 atoms, 676 k-points, bands at 162 k-points, spin-polarised): 15 s on 16 vCPUs (AMD EPYC).", "Together these used 8.2 vCPU-hours."]}}